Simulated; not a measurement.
{"material": "amorphous Si₅₃Zr₂₃Ca₁₈Y₆ oxynitride with 17% N", "family": "silicate glasses and oxynitrides", "design": {"base": "Si", "second": "Ca", "second_percent": 18, "third": "Zr", "third_percent": 23, "fourth": "Y", "fourth_percent": 6, "nitrogen": 17}, "nominal_atomic_percent": {"Ca": 6.79, "N": 10.58, "O": 51.68, "Si": 20.0, "Y": 2.26, "Zr": 8.68}, "method": "The learned potential PET-MAD-S 1.6 cooled 6 melts of about 99 atoms (starting temperature 3800 to 4400 K) at 84 to 96 K/ps, with its pressure corrected to DFT's, to 45% of their starting temperature, and then to 300 K in a few ps. r²SCAN+rVV10 then relaxed each glass's atoms and volume at 0 K. Springs kept the hot anions from pairing. So fast a quench leaves more disorder than a real glass has, and the composition may really crystallise or unmix. VASP then calculated the cells in r²SCAN+rVV10 at one k-point, without spin. A cell counts as relaxed if no force is over 0.15 eV/Å. A learned potential proposes how the ions follow a strain or a field, and directions in which it slides are pinned. That can leave one cell's modulus a fifth too high. The moduli are Voigt's averages, an upper bound. Neighbours are counted within 1.32 times the cation's usual distance to its three nearest anions, and their means are over the cations. The mean bond length averages each kind of bond's median. The formation energy is from the elements' crystals and molecules, whose runs had their own cutoff and k-meshes, with no correction. The electrons' responses are plain r²SCAN's. The spectrum is of independent electrons on a finer mesh, with the empty bands raised by HSE06's shift. Tauc's line is fitted where α is 30,000 to 200,000 per cm, and no gap is given where it ends well below the cells' lowest transitions. The index is at 633 nm, from ε∞ in a finite field, with that spectrum's dispersion.", "check_against_measurements": {"summary": "Against measurements on dense films and bulk glasses of oxides and oxynitrides, this method's mean error, and its root-mean-square error in a change, were: density 1% low and 5% (45 cases); Young's modulus 18% low and 21% (29 cases); index 1% high and 3% (34 cases); dielectric constant κ 3% low and 37% (76 cases); Tauc gap 13% low and 23% (31 cases, and 1 with no value). Over amorphous materials of all sorts, they were 1% high and 2% for 50 bond lengths, and 1% high and 13% for 53 coordination numbers. No formation energy or thermal conductivity was compared.", "properties": {"density": {"bar": "met", "least_change_taken_as_resolved": "12%"}, "Young's modulus": {"bar": "missed, with an error in a change of 21% (23% among films), against a bar of 11% and 64% for predicting no change", "least_change_taken_as_resolved": "26%"}, "refractive index": {"bar": "missed, with an error in a change of 4.1% among films, against a bar of 3.5% and 19% for predicting no change", "least_change_taken_as_resolved": "7%"}, "dielectric constant κ": {"bar": "missed, with an error in a change of 37% (45% among films), against a bar of 15% and 90% for predicting no change", "least_change_taken_as_resolved": "45%"}, "Tauc gap": {"bar": "missed, with an error in a change of 23%, against a bar of 9% and 39% for predicting no change", "least_change_taken_as_resolved": "26%"}, "mean bond length": {"bar": "missed, with an error in a change of 2.7% among films, against a bar of 2% and 22% for predicting no change", "least_change_taken_as_resolved": "4%"}, "mean coordination number": {"bar": "missed, with an error in a change of 13% (15% among films), against a bar of 10% and 69% for predicting no change", "least_change_taken_as_resolved": "17%"}}}, "density_g_per_cm3": {"mean": 3.549, "standard_error": 0.027, "cells": 6}, "youngs_modulus_gpa": {"mean": 99.864, "standard_error": 3.137, "cells": 6}, "refractive_index": {"mean": 1.845, "standard_error": 0.007, "cells": 4}, "static_dielectric_constant": {"mean": 10.793, "standard_error": 0.237, "cells": 4}, "tauc_gap_ev": {"mean": 4.474, "standard_error": 0.117, "cells": 4}, "mean_coordination": {"mean": 5.009, "standard_error": 0.058, "cells": 6}, "mean_bond_length_angstrom": {"mean": 2.007, "standard_error": 0.009, "cells": 6}, "formation_energy_ev_per_atom": {"mean": -2.909, "standard_error": 0.008, "cells": 6}, "reuss_lower_bound_on_youngs_modulus_gpa": 82.907, "neighbours": {"Ca": {"N": {"number": 0.6, "median_distance_angstrom": 2.509}, "O": {"number": 5.675, "median_distance_angstrom": 2.395}}, "N": {"Ca": {"number": 0.381, "median_distance_angstrom": 2.509}, "Si": {"number": 1.889, "median_distance_angstrom": 1.702}, "Y": {"number": 0.254, "median_distance_angstrom": 2.443}, "Zr": {"number": 0.952, "median_distance_angstrom": 2.203}}, "O": {"Ca": {"number": 0.739, "median_distance_angstrom": 2.395}, "Si": {"number": 1.173, "median_distance_angstrom": 1.64}, "Y": {"number": 0.215, "median_distance_angstrom": 2.321}, "Zr": {"number": 0.814, "median_distance_angstrom": 2.124}}, "Si": {"N": {"number": 1.0, "median_distance_angstrom": 1.702}, "O": {"number": 3.025, "median_distance_angstrom": 1.64}}, "Y": {"N": {"number": 1.231, "median_distance_angstrom": 2.443}, "O": {"number": 5.077, "median_distance_angstrom": 2.321}}, "Zr": {"N": {"number": 1.154, "median_distance_angstrom": 2.203}, "O": {"number": 4.808, "median_distance_angstrom": 2.124}}}, "spectrum": {"note": "Near and below the gap it includes the defect states that so fast a quench leaves.", "photon_energy_ev": [3.5, 4.0, 4.5, 5.0, 5.5, 6.0, 6.5, 7.0, 7.5], "epsilon_2": [0.0, 0.002, 0.016, 0.168, 0.456, 0.906, 1.403, 1.874, 2.303]}, "notes_on_the_results": {"remarks": ["HSE06's highest filled and lowest empty levels at Γ, which may be a defect's, lie 3.78, 4.71, 4.48, 4.57 eV apart in the cells. It puts the six levels on each side of the gap 1.04 eV further apart, on average, than r²SCAN does.", "Tauc's line is fitted to the cells' mean r²SCAN spectrum of independent electrons, raised by that much, where α is 30,000 to 200,000 cm⁻¹. α first reaches 10,000 cm⁻¹ at 4.80 eV and 100,000 cm⁻¹ at 5.90 eV.", "The cells' own indices are 1.851, 1.860, 1.832, 1.835, and those cells' mean density is 3.558 g/cm³."]}, "run_times": ["melt and quench on the learned potential PET-MAD-S 1.6 (with VASP's single points, to correct its pressure), 6 runs (95 to 101 atoms): 4,127 to 8,239 s each on 4 vCPUs (AMD EPYC, Intel Xeon).", "r²SCAN+rVV10 relaxation in VASP, 6 runs (95 to 101 atoms): 230 to 1,354 s each on 16 vCPUs (AMD EPYC, Intel Xeon).", "r²SCAN response to a field in VASP, 4 runs (95 to 101 atoms): 712 to 2,716 s each on 16 vCPUs (AMD EPYC, Intel Xeon).", "r²SCAN+rVV10 force constants in VASP, 4 runs (95 to 101 atoms): 374 to 827 s each on 16 vCPUs (AMD EPYC, Intel Xeon).", "r²SCAN+rVV10 elastic constants in VASP, 6 runs (95 to 101 atoms): 710 to 1,462 s each on 16 vCPUs (AMD EPYC, Intel Xeon).", "HSE06 levels in VASP, 4 runs (95 to 101 atoms): 199 to 212 s each on 16 vCPUs (AMD EPYC).", "r²SCAN optical spectrum in VASP, 4 runs (95 to 101 atoms): 436 to 775 s each on 16 vCPUs (AMD EPYC, Intel Xeon)."]}